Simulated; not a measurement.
{"formula": "Ir", "space_group": "Fm-3m", "property": "sound speeds, the Debye temperature, and rough estimates of the thermal conductivity", "method": {"name": "Christoffel's equation for sound, starting from the crystal as relaxed in revPBE+D3", "program": "dft", "run_in": "revPBE+D3", "by_quantity": ["Debye temperature, longitudinal speed of sound, transverse speed of sound: revPBE+D3, from the elastic constants"], "in_general": "The elastic constants, from strained cells in the ground state's own method, give the speeds and the Debye temperature. Cahill's model gives the conductivity of a glass, and Slack's formula a rough one for the crystal, with no scattering calculated and the anharmonicity guessed from Poisson's ratio. In our test on 51 measured crystals, with r²SCAN's elastic constants, Slack's was typically off by a factor of 2.6, either way. The ground state's own program gives the stresses. Our own scripts fit the elastic constants to them, and apply the published formulas."}, "structure": {"cell": {"a": 3.825}, "sites": [["Ir", "4a", 0, 0, 0]], "relaxed_in": "revPBE+D3", "starting_structure": "a measured one from the Crystallography Open Database"}, "values": {"longitudinal_sound_speed_of_a_polycrystal_in_km/s": 5.63, "shear_sound_speed_of_a_polycrystal_in_km/s": 3.32, "Debye_mean_of_the_sound_speeds_in_km/s": 3.67, "highest_sound_speed_in_any_direction_in_km/s": 5.86, "lowest_sound_speed_in_any_direction_in_km/s": 2.94, "acoustic_impedance_of_a_polycrystal_in_MRayl": 128.5, "Debye_temperature_from_the_elastic_constants_in_K": 453, "least_lattice_thermal_conductivity_at_300_K_by_Cahill's_model_in_W/(m_K)": 1.03, "lattice_thermal_conductivity_at_300_K_by_Slack's_formula_in_W/(m_K)": null}, "notes_on_the_results": {"notes": ["Sound, from the elastic constants by the DFT code's revPBE+D3: in a polycrystal 5.63 km/s lengthwise and 3.32 in shear, from a bulk modulus of 388 GPa, a shear modulus of 252 GPa and a density of 22.82 g/cm³. Its acoustic impedance is 128.5 MRayl.", "The three waves' speeds in km/s are 5.34, 3.61 and 3.61 along a. Over all directions they range from 2.94 to 5.86.", "Debye temperature: 453 K, from a mean speed of 3.67 km/s, which is over the single crystal's directions and weights the slowest waves most.", "Cahill's model gives 1.03 W/(m K) at 300 K for the conductivity that its lattice would have as a glass, which is roughly the least that it could have.", "In revPBE+D3 it is a metal, whose electrons carry and scatter heat, so Slack's estimate is left out."]}, "run_times": {"this_calculation": ["revPBE+D3 relaxation in a fixed cell for the elastic constants, 2 runs (1 atom, 30×30×30 k-mesh, 1 step): 7 to 11 s each on 4 vCPUs (AMD EPYC)."]}}